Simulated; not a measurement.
{"series": "on hydroxylated monoclinic ZrO₂(001), with 7.5 bridging OH per nm²: M(NMe₂)₄ binds at O–H and loses NMe₂ as HNMe₂", "what_changes": "the central atom M", "about": "These values are gathered from the members' own records, and the series may have further members that aren't given here. A pair of members is compared in the methods that have both. The methods disagree on it if two put it in opposite orders, each by more than any stated margin, and it's otherwise too close to tell if one is within that margin. Signs are counted likewise. A percentage is null where the mean size is within the margin. Agreement between methods doesn't show that they're right.", "quantities": [{"quantity": "the adsorption energy, in eV", "methods_and_checks": ["Plane-wave PAW DFT on slabs in the DFT code, with no zero-point terms. A learned potential proposed the structures, r²SCAN+rVV10 converged them, and any other method is a single point on those. This sort of step missed our check against measurements. Against 4 measured apparent activation energies, of silanes with silica's OH and of water with Al–CH₃, with zero-point terms added, r²SCAN+rVV10 was off by 0.27 eV on average (31% of their mean size), and too low in 2. On the same structures the error was 0.26 eV (30%) in HSE06-D3(BJ), 0.28 eV (33%) in rev-vdW-DF2, 0.48 eV (56%) in RPBE. Of 5 differences over 0.3 eV between those cases, r²SCAN+rVV10 had the right sign in 3, and was off by 0.45 eV (55%) on average. One reference was measured in supercritical CO₂, and one is our slope through two measured rates. No barrier of a metal precursor, or on a nitride, was checked. As a rough test of energies, one molecule's ligand exchanges in r²SCAN+rVV10 released this share of a whole cycle's measured heat, which includes the film's condensation: 72% for Al₂O₃. RPBE has no dispersion term, so can put a state that dispersion binds, as it does a large adsorbed molecule, far too high. The methods' agreement is therefore also counted without it."], "members": [{"member": "Hf", "note": "Its own record lists a doubt. Its largest rise ends at a product far above its lowest.", "r²SCAN+rVV10": -2.23, "HSE06-D3(BJ)": -2.36, "rev-vdW-DF2": -1.61, "RPBE": 1.71, "ωB97M-V": -2.57}, {"member": "Zr", "note": "Its own record lists a doubt.", "r²SCAN+rVV10": -2.35, "HSE06-D3(BJ)": -2.49, "rev-vdW-DF2": -1.75, "RPBE": 1.6, "ωB97M-V": -2.67}], "agreement": {"margin": 0.03, "all methods but RPBE": {"on_each_member's_sign": {"agree": 2, "disagree": 0}, "on_each_pair's_order": {"agree": 1, "disagree": 0}}, "all methods": {"on_each_member's_sign": {"agree": 0, "disagree": 2}, "on_each_pair's_order": {"agree": 1, "disagree": 0}}, "HSE06-D3(BJ) against r²SCAN+rVV10": {"on_each_member's_sign": {"agree": 2, "disagree": 0}, "on_each_pair's_order": {"agree": 1, "disagree": 0}, "mean_difference": -0.135, "mean_absolute_difference_as_percent_of_the_mean_size": 5.9, "mean_absolute_difference_in_changes_between_members_as_percent_of_their_mean_size": 8.3}, "rev-vdW-DF2 against r²SCAN+rVV10": {"on_each_member's_sign": {"agree": 2, "disagree": 0}, "on_each_pair's_order": {"agree": 1, "disagree": 0}, "mean_difference": 0.61, "mean_absolute_difference_as_percent_of_the_mean_size": 26.6, "mean_absolute_difference_in_changes_between_members_as_percent_of_their_mean_size": 16.7}, "ωB97M-V against r²SCAN+rVV10": {"on_each_member's_sign": {"agree": 2, "disagree": 0}, "on_each_pair's_order": {"agree": 1, "disagree": 0}, "mean_difference": -0.33, "mean_absolute_difference_as_percent_of_the_mean_size": 14.4, "mean_absolute_difference_in_changes_between_members_as_percent_of_their_mean_size": 16.7}, "RPBE against r²SCAN+rVV10": {"on_each_member's_sign": {"agree": 0, "disagree": 2}, "on_each_pair's_order": {"agree": 1, "disagree": 0}, "mean_difference": 3.95, "mean_absolute_difference_as_percent_of_the_mean_size": 172.3, "mean_absolute_difference_in_changes_between_members_as_percent_of_their_mean_size": 8.3}}}, {"quantity": "the reaction energy, in eV", "methods_and_checks": ["Plane-wave PAW DFT on slabs in the DFT code, with no zero-point terms. A learned potential proposed the structures, r²SCAN+rVV10 converged them, and any other method is a single point on those. This sort of step missed our check against measurements. Against 4 measured apparent activation energies, of silanes with silica's OH and of water with Al–CH₃, with zero-point terms added, r²SCAN+rVV10 was off by 0.27 eV on average (31% of their mean size), and too low in 2. On the same structures the error was 0.26 eV (30%) in HSE06-D3(BJ), 0.28 eV (33%) in rev-vdW-DF2, 0.48 eV (56%) in RPBE. Of 5 differences over 0.3 eV between those cases, r²SCAN+rVV10 had the right sign in 3, and was off by 0.45 eV (55%) on average. One reference was measured in supercritical CO₂, and one is our slope through two measured rates. No barrier of a metal precursor, or on a nitride, was checked. As a rough test of energies, one molecule's ligand exchanges in r²SCAN+rVV10 released this share of a whole cycle's measured heat, which includes the film's condensation: 72% for Al₂O₃. RPBE has no dispersion term, so can put a state that dispersion binds, as it does a large adsorbed molecule, far too high. The methods' agreement is therefore also counted without it."], "members": [{"member": "Hf", "note": "Its own record lists a doubt. Its largest rise ends at a product far above its lowest.", "r²SCAN+rVV10": -2.83, "HSE06-D3(BJ)": -2.99, "rev-vdW-DF2": -2.37, "RPBE": -0.35, "ωB97M-V": -3.08}, {"member": "Zr", "note": "Its own record lists a doubt.", "r²SCAN+rVV10": -2.8, "HSE06-D3(BJ)": -2.97, "rev-vdW-DF2": -2.37, "RPBE": -0.33, "ωB97M-V": -3.05}], "agreement": {"margin": 0.03, "all methods but RPBE": {"on_each_member's_sign": {"agree": 2, "disagree": 0}, "on_each_pair's_order": {"agree": 0, "disagree": 0, "too_close_to_tell": 1}}, "all methods": {"on_each_member's_sign": {"agree": 2, "disagree": 0}, "on_each_pair's_order": {"agree": 0, "disagree": 0, "too_close_to_tell": 1}}, "HSE06-D3(BJ) against r²SCAN+rVV10": {"on_each_member's_sign": {"agree": 2, "disagree": 0}, "on_each_pair's_order": {"agree": 0, "disagree": 0, "too_close_to_tell": 1}, "mean_difference": -0.165, "mean_absolute_difference_as_percent_of_the_mean_size": 5.9, "mean_absolute_difference_in_changes_between_members_as_percent_of_their_mean_size": 33.3}, "rev-vdW-DF2 against r²SCAN+rVV10": {"on_each_member's_sign": {"agree": 2, "disagree": 0}, "on_each_pair's_order": {"agree": 0, "disagree": 0, "too_close_to_tell": 1}, "mean_difference": 0.445, "mean_absolute_difference_as_percent_of_the_mean_size": 15.8, "mean_absolute_difference_in_changes_between_members_as_percent_of_their_mean_size": 100.0}, "ωB97M-V against r²SCAN+rVV10": {"on_each_member's_sign": {"agree": 2, "disagree": 0}, "on_each_pair's_order": {"agree": 0, "disagree": 0, "too_close_to_tell": 1}, "mean_difference": -0.25, "mean_absolute_difference_as_percent_of_the_mean_size": 8.9, "mean_absolute_difference_in_changes_between_members_as_percent_of_their_mean_size": 0.0}, "RPBE against r²SCAN+rVV10": {"on_each_member's_sign": {"agree": 2, "disagree": 0}, "on_each_pair's_order": {"agree": 0, "disagree": 0, "too_close_to_tell": 1}, "mean_difference": 2.47, "mean_absolute_difference_as_percent_of_the_mean_size": 87.9, "mean_absolute_difference_in_changes_between_members_as_percent_of_their_mean_size": 33.3}}}]}